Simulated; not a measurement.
{"formula": "Ba6CuIn2N", "space_group": "C2/m", "property": "relaxed structure and formation energy", "method": {"name": "r²SCAN", "program": "dft", "known_error": "On alloys and other crystals with few anions or none in our tests, it missed measured formation enthalpies by 0.05 eV per atom and volumes by 1.5% on average. Its competing phases and elements may have used any of our builds. Put on one zero, their energies agreed within 0.13 meV per atom in nine of ten, but about one magnetic run in fifty ended in another state."}, "notes": ["A learned potential took the relaxation's first steps, and DFT finished it. No distortion of lower symmetry was looked for, except any that an order of spins or orbitals brings, so the crystal may be unstable against one.", "The hull is built from a list of measured and predicted phases of these elements, in the same method. Most of those were relaxed by a learned potential and then loosely by DFT, which in a few left the potential's cell as it was.", "In our tests the cohesive energies of 22 transition metals missed by 0.4 eV per atom on average, and a compound carries its elements' errors in proportion.", "The states at the Fermi level are averaged over about 0.1 eV.", "A label such as Ba1 counts that element's sites, in the structure's order.", "The formation energy is relative to bcc Ba, fcc Cu, tetragonal In and N₂ molecules.", "Our list of phases has no other structure of this formula, so none was compared."], "caution": "Some of these results are doubtful; see the notes after them.", "values": {"formation_energy_eV_per_atom": -0.372, "energy_above_hull_meV_per_atom": 74, "cohesive_energy_eV_per_atom": 2.94, "band_gap_eV": 0.0, "states_at_fermi_level_per_eV_per_atom": 0.58, "unenhanced_sommerfeld_coefficient_mJ_per_K2_per_mol_of_atoms": 1.37, "density_g_per_cm3": 4.8, "volume_Å3_per_atom": 39.09, "magnetic_order": "ferromagnetic", "kind_of_order_is_decided_in_this_method": false, "net_moment_μB_per_formula_unit": 1.72, "dimensions_of_bonding": 3, "is_polar": false, "nearest_neighbours_Å": {"Ba–N": 2.73, "Ba–Cu": 3.17, "Ba–In": 3.56}, "neighbours": {"Ba1": "1 N at 2.75 Å, 1 Cu at 3.18 Å, 3 In (1 at 3.56 and 2 at 4.15 Å) and 4 Ba (2 at 3.87 and 2 at 3.88 Å)", "Ba2": "1 N at 2.73 Å, 1 Cu at 3.17 Å (N–Ba–Cu 160°), 3 In (1 at 3.70, 1 at 3.77 and 1 at 4.42 Å) and 8 Ba at 3.82 to 4.62 Å [1 more In at 4.58 Å]", "Cu": "6 Ba (4 at 3.17 and 2 at 3.18 Å) [octahedron, angles 86 to 94°]", "In": "9 Ba at 3.56 to 4.42 Å", "N": "6 Ba (4 at 2.73 and 2 at 2.75 Å) [NBa₆ octahedron]"}, "lowest_mixture_of_other_formulas": [{"formula": "Ba28In11", "space_group": "Imm2", "share_of_atoms": 0.441, "formation_energy_eV_per_atom": -0.395, "structure_is_by_analogy": true}, {"formula": "Ba3InN", "space_group": "C2/m", "share_of_atoms": 0.378, "formation_energy_eV_per_atom": -0.602, "structure_is_from": "our own calculations"}, {"formula": "BaCu13", "space_group": "Fm-3c", "share_of_atoms": 0.108, "formation_energy_eV_per_atom": -0.011, "structure_is_from": "the Materials Project"}, {"formula": "Ba2N", "space_group": "R-3m", "share_of_atoms": 0.073, "formation_energy_eV_per_atom": -0.59, "structure_is_from": "the Materials Project"}], "energy_above_that_mixture_meV_per_atom": 74}, "structure": {"cell": {"a": 14.14, "b": 8.166, "c": 8.292, "beta": 125.25}, "sites": [["Ba", "4i", 0.2699, 0, 0.1898], ["Ba", "8j", 0.0431, 0.2661, 0.3146], ["Cu", "2a", 0, 0, 0], ["In", "4i", 0.2463, 0, 0.7387], ["N", "2d", 0, 0.5, 0.5]], "relaxed_in": "r²SCAN", "before_relaxation": {"source": "a calculated one from the Alexandria database", "space_group": "P-1", "cell": {"a": 8.172, "b": 8.206, "c": 8.287, "alpha": 118.67, "beta": 91.13, "gamma": 119.5}, "sites": [["Ba", "2i", 0.216, 0.9959, 0.6804], ["Ba", "2i", 0.2764, 0.9221, 0.1853], ["Ba", "2i", 0.307, 0.5359, 0.3151], ["Cu", "1a", 0, 0, 0], ["In", "2i", 0.2453, 0.4947, 0.7369], ["N", "1f", 0.5, 0, 0.5]]}}, "notes_on_the_results": {"notes": ["The crystal's relaxation began in space group P-1 with 10 atoms in the primitive cell, and ended within 0.03 Å of the higher symmetry of space group C2/m.", "The magnetic order is undecided, since the lowest states are too close to rank with confidence. DFT often gives a metal weak moments that the real one lacks, so this one's may not be real."]}, "run_times": {"relaxation_and_ground_state": ["The learned potential PET-MAD, first guess at the structure, which DFT may not use (10 atoms): 16 s on 4 vCPUs (AMD EPYC).", "r²SCAN single point (10 atoms, 3×3×3 k-mesh, spin-polarised): 22 s on 4 vCPUs (AMD EPYC).", "r²SCAN single point, 18 runs (light settings): from 8 s (10 atoms, 108 k-points) to 85 s (20 atoms, 60 k-points, spin-polarised) on 16 vCPUs (AMD EPYC), summing to 11 min.", "r²SCAN relaxation, 8 runs: from 17 s (10 atoms, 6×6×6 k-mesh, 3 steps) to 2.5 min (20 atoms, 60 k-points, spin-polarised, 7 steps) on 16 vCPUs (AMD EPYC), summing to 11 min.", "r²SCAN single point with band energies (10 atoms, 6×6×6 k-mesh, bands at 260 k-points, spin-polarised): 66 s on 16 vCPUs (AMD EPYC).", "Together these used 6.3 vCPU-hours."]}}